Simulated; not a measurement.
{"formula": "LaZrNi2As2", "space_group": "P-3m1", "property": "orbital make-up of the electronic states", "method": {"name": "r²SCAN, with Löwdin's projections of the states", "program": "our DFT code", "known_error": "In our tests on 61 crystals, our DFT code and VASP agreed within 0.05 eV on a centre and 1 point on a share nine times in ten, but another choice of orbitals often changes a share by 10 to 60% of itself, and typically moves a centre by 0.1 eV, or by 0.3 for an early metal's d and 0.7 for a metal's p."}, "notes": ["Our DFT code projects the states on free atoms' orbitals, made orthogonal by Löwdin's method, and our own script averages over energy, so counts and shares are approximate.", "A shell's centre is the mean energy of the middle 80% of its filled states, over all its element's atoms, and its marks are the means around their 10% and 90% points. Its count includes its share of the bonds, so a formally empty shell has one too.", "Energies are from the Fermi level, and states are counted down to −12 eV, or −17 for La 5d, Zr 4d, As 4s and As 4p. A shell may have gaps between its marks, so its centre is a mean and needn't be a level. Weight in a distant band can pull a mark far out, and the centre too.", "Densities of states are of both spins, and are converged to about 5%, except beside narrow peaks and in dips. Those at the Fermi level are averaged over about 0.1 eV, so beside a steep edge they take in its tail.", "The rest of the states lies in shells that aren't named, such as most elements' outer s, or in no orbital, as between the atoms. Most metals' empty p shells aren't projected on, so their neighbours' counts and shares take in part of that weight.", "The d shell of La is wide enough to take in part of the neighbours' states, so its weight in the filled states and at the Fermi level can be too high.", "The f shell of La is empty in the free atom, so its count is mixed in from other states, and its weight in the filled states and at the Fermi level depends much on the projection."], "values": {"filled_shells": {"La 5d": {"electrons_per_atom": 2.2, "centre_eV": -2.56, "lower_mark_eV": null, "upper_mark_eV": -0.2}, "La 4f": {"electrons_per_atom": 0.2, "centre_eV": -2.03, "lower_mark_eV": -5.3, "upper_mark_eV": -0.4}, "Zr 4d": {"electrons_per_atom": 3.1, "centre_eV": -2.65, "lower_mark_eV": -6.7, "upper_mark_eV": -0.3}, "Ni 3d": {"electrons_per_atom": 8.9, "centre_eV": -2.08, "lower_mark_eV": -3.8, "upper_mark_eV": -1.0}, "As 4s": {"electrons_per_atom": 1.5, "centre_eV": -11.8, "lower_mark_eV": -12.3, "upper_mark_eV": -9.6}, "As 4p": {"electrons_per_atom": 3.8, "centre_eV": -3.97, "lower_mark_eV": -5.7, "upper_mark_eV": -1.2}}, "states_at_the_fermi_level_per_eV_per_atom": 0.66, "mean_states_per_eV_per_atom_in_ranges_from_the_fermi_level": {"−1.5 to 0 eV": 0.79, "−0.3 to 0 eV": 0.6, "0 to 0.3 eV": 0.62, "0 to 1.5 eV": 0.4}, "shares_at_the_fermi_level_percent": {"La 5d": 31, "Zr 4d": 30, "Ni 3d": 20, "As 4p": 7, "La 4f": 2, "the rest": 10}, "states_at_the_fermi_level_per_eV_per_atom_of_its_element": {"La 5d": 1.2, "La 4f": 0.079, "Zr 4d": 1.19, "Ni 3d": 0.4, "As 4s": 0.006, "As 4p": 0.13}}, "structure": {"cell": {"a": 3.993, "c": 7.918}, "sites": [["La", "1a", 0, 0, 0], ["Zr", "1b", 0, 0, 0.5], ["Ni", "2d", "1/3", "2/3", 0.2939], ["As", "2d", "1/3", "2/3", 0.7324]], "relaxed_in": "r²SCAN", "starting_structure": "a calculated one from the Alexandria database"}, "ground_state": {"method": "r²SCAN", "program": "our DFT code", "energy_above_hull_meV_per_atom": 50, "magnetic_order": "none"}, "notes_on_the_results": {"notes": ["Part of La 5d lies far down, among the s bands, which pull its lower mark down to −8.5 eV, so that isn't given as a value.", "Within 1.5 eV of the Fermi level the density of states, per eV and atom and averaged over about 0.1 eV, is highest (1.46) at −1.05 eV. It stays above half of that from −2.63 to −0.73 eV, which reaches beyond those 1.5 eV. Within 1.5 eV of the Fermi level it is lowest (0.14) at +1.05 eV."]}, "run_times": {"this_property": ["Our DFT code, r²SCAN single point with density of states (6 atoms, 500 k-points, 3,249-point k-mesh for the density of states): 32 s on 16 vCPUs (Intel Xeon)."]}}